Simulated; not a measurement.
{"formula": "NaFe(SO4)F·2H2O", "space_group": "P2_1/m", "property": "Bader charges", "method": {"name": "r²SCAN+U (U = 2.5 eV on Fe), with Bader's analysis of the density", "program": "our DFT code", "known_error": "In our tests on over 100 crystals, our DFT code's and VASP's mean charges of an element differed by 0.01 e in the median, and by about 0.3 e at most, in perchlorates, where our DFT code's match a calculation with all the electrons."}, "notes": ["Sites are numbered by element in the order of the structure's list, and are given only where an element's atoms differ by 0.05 e or more.", "A Bader charge is not an oxidation state: in a salt it's usually smaller, and in an alloy it also counts how the atoms share the space.", "Our own script averages the atoms' charges, and gives any maximum of the density on a bond between two like atoms of a non-metal or metalloid to those atoms.", "The remaining notes are on the crystal's structure and ground state.", "In our tests on oxides, the gap in r²SCAN with a U missed measured ones by 0.5 eV on average, and was about as often too wide as too narrow.", "r²SCAN+U can choose the wrong magnetic order, or give one to a crystal that really has none."], "values": {"mean_charges_e": {"Na": 0.91, "Fe": 1.57, "H": 0.63, "S": 4.06, "O": -1.38, "F": -0.82}, "charges_of_unlike_sites_e": {"O1": -1.44, "O2": -1.42, "O3": -1.44, "O4": -1.26}, "mean_basin_volumes_Å3": {"Na": 8.8, "Fe": 9.6, "H": 1.8, "S": 3.6, "O": 16.0, "F": 14.8}}, "structure": {"cell": {"a": 5.739, "b": 7.355, "c": 7.246, "beta": 113.65}, "sites": [["Na", "2e", 0.3718, 0.25, 0.7986], ["Fe", "2a", 0, 0, 0], ["H", "4f", 0.3037, 0.5913, 0.3807], ["H", "4f", 0.4311, 0.0685, 0.3113], ["S", "2e", 0.8442, 0.25, 0.3039], ["O", "2e", 0.1061, 0.25, 0.4527], ["O", "2e", 0.6621, 0.25, 0.4071], ["O", "4f", 0.2143, 0.5859, 0.8274], ["O", "4f", 0.3399, 0.5469, 0.2681], ["F", "2e", 0.1197, 0.25, 0.9704]], "relaxed_in": "r²SCAN+U (U = 2.5 eV on Fe)", "starting_structure": "a calculated one from the Materials Project"}, "ground_state": {"method": "r²SCAN+U", "program": "our DFT code", "energy_above_hull_meV_per_atom": 0, "magnetic_order": "antiferromagnetic"}, "run_times": {"this_property": ["Our DFT code, r²SCAN+U single point with Bader charges (28 atoms, 144 k-points, spin-polarised): 85 s on 16 vCPUs (AMD EPYC)."]}}